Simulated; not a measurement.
{"material": "an amorphous solid of 64.5% SiO₂, 35.5% Na₂O by moles", "nominal_atomic_percent": {"Na": 23.67, "O": 54.83, "Si": 21.5}, "how_its_cells_were_made": "The learned potential PET-MAD-S 1.6 cooled 6 melts of about 102 atoms (starting temperature 3400 to 4300 K) at 75 to 96 K/ps, with its pressure corrected to DFT's, to 45% of their starting temperature, and then to 300 K in a few ps. VASP, in r²SCAN+rVV10 without spin, then relaxed each glass's atoms and volume at 0 K. Springs kept the hot anions from pairing. So fast a quench leaves more disorder than a real glass has, and the composition may really crystallise or unmix.", "cells": 6, "density": {"method": "The volume that VASP's r²SCAN+rVV10 gave after the learned potential's quench.", "known_error": "It was 4% from the measured density (root mean square) in 45 oxide glasses and dense films.", "caution": "Some of these results are doubtful; see the notes after them.", "g_per_cm3": 2.34, "notes_on_the_results": {"caution": ["In cell 6, 10% of the volume lies over 2.2 Å from any atom, where another cell of this glass has 2%. Such holes can put the density, the conductivity and the dielectric constants far under a dense film's."]}}, "thermal_conductivity": {"method": "Calculated by the harmonic theory of Allen and Feldman, in r²SCAN+rVV10 without spin, by our plane-wave PAW DFT code. That relaxed each cell's atoms again at its volume, to 0.003 eV/Å, and found its force constants by perturbation theory, at 500 eV and Γ. They were interpolated to 4×4×4 wavevectors, with the long-ranged forces of the Born charges. A mode's diffusivity sums its couplings to the others by the heat flux, and we gave that sum's delta function a Gaussian's standard deviation of 1.1 meV, which is four spacings of the lower half of the modes. The modes have Bose–Einstein statistics, and the structure is frozen at every temperature. Anharmonicity, the long free paths of sound waves, any electrons' heat and a film's interfaces are left out.", "known_error": "It usually reads low, and it failed its check on films. For about 55 bulk oxide glasses at room temperature, it gave a median 0.8 of the measured value, and 0.65 to 1.1 for eight in ten. About a quarter of those were measured as diffusivities, which we multiplied by our own heat capacities. For 19 oxide and nitride films the median was 0.8 too, but that range was 0.5 to 1.6, and it predicted the changes between one laboratory's films no better than assuming none. In–Zn and In–Ga–Zn oxides read 0.45 to 0.75, and no oxide of Hf or Zr could be checked. Other temperatures are nearly unchecked, and the cold values can be much lower still, as Si₃N₄'s was at 100 K.", "numerical_tests": "In tests on three to fourteen oxide cells each, other k-points, a higher cutoff or HSE06 moved the value at 300 K by under 2%. Twice the atoms moved Al₂O₃'s by 2%, and SiO₂'s by −1 ± 8%. VASP's force constants, with our own sum, agreed within 3% in two cells.", "cautions": ["Some of these results are doubtful; see the notes after them."], "at_300_k_w_per_m_k": 0.69, "its_standard_error_over_the_cells": 0.03, "by_cell_at_300_k_w_per_m_k": {"1": 0.676, "2": 0.731, "3": 0.74, "4": 0.714, "5": 0.742, "6": 0.535}, "thermal_diffusivity_at_300_k_mm2_per_s": 0.345, "by_temperature_w_per_m_k": {"100 K": 0.412, "150 K": 0.53, "200 K": 0.604, "250 K": 0.653, "300 K": 0.69, "400 K": 0.739, "500 K": 0.769, "600 K": 0.789}, "notes_on_the_results": {"cautions": ["In cells 1, 2, 5 and 6, some interpolated modes away from Γ are imaginary, and are left out."]}}, "minimum_thermal_conductivity": {"method": "Cahill and Pohl's formula, for comparison, with the speeds of sound from Voigt's averages of VASP's r²SCAN+rVV10 elastic constants. For those a learned potential proposed how the ions follow a strain.", "known_error": "For about 75 oxides and nitrides, the value at 300 K was a median 1.0 times the measured one, and 0.7 to 1.6 for eight in ten. Such cells' Young's moduli average about a fifth under the measured ones, so the speeds are probably a tenth low.", "longitudinal_and_transverse_speeds_km_per_s": [4.88, 2.8], "at_300_k_w_per_m_k": 0.89, "at_high_temperature_w_per_m_k": 0.99}, "thermodynamics": {"method": "Our harmonic sums over the same r²SCAN+rVV10 modes of our DFT code, at constant volume.", "known_error": "They weren't checked against measurements. They leave out anharmonicity, expansion, the glass transition and the configurational entropy.", "heat_capacity_j_per_g_k": {"100 K": 0.38, "150 K": 0.55, "200 K": 0.675, "250 K": 0.773, "300 K": 0.85, "400 K": 0.962, "500 K": 1.04, "600 K": 1.08}, "vibrational_entropy_at_300_k_j_per_k_and_mole_of_atoms": 19.0, "zero_point_energy_mev_per_atom": 82.9}, "vibrations": {"method": "Our sums over the same harmonic r²SCAN+rVV10 modes and Allen–Feldman diffusivities of our DFT code, with the cells pooled. A participation ratio is 1 where all atoms share a mode's energy equally.", "known_error": "They weren't checked against measurements. In four cells of various glasses, VASP's wavenumbers agreed within about 5 cm⁻¹ (root mean square). So small a cell describes the lowest band poorly, and overstates a localised mode's participation ratio.", "columns": ["per cent of the modes", "their mean diffusivity in mm²/s", "per cent of the conductivity at 300 K", "their mean participation ratio at Γ", "per cent of the infrared intensity at Γ, by the Born charges of every cell"], "by_wavenumber_per_cm": {"0 to 100": [9.2, 0.661, 25.3, 0.36, 0.9], "100 to 200": [19.2, 0.437, 33.8, 0.33, 3.5], "200 to 300": [16.1, 0.335, 20.2, 0.35, 4.6], "300 to 400": [11.9, 0.205, 8.2, 0.36, 4.5], "400 to 500": [11.0, 0.215, 6.9, 0.38, 10.5], "500 to 600": [4.5, 0.142, 1.6, 0.29, 2.6], "600 to 700": [4.3, 0.125, 1.1, 0.23, 3.4], "700 to 800": [4.6, 0.108, 0.8, 0.18, 6.2], "800 to 900": [2.2, 0.054, 0.1, 0.09, 6.4], "900 to 1000": [5.7, 0.127, 0.6, 0.13, 25.4], "1000 to 1100": [7.9, 0.176, 1.0, 0.19, 23.3], "1100 to 1200": [3.2, 0.214, 0.4, 0.11, 8.4], "1200 to 1300": [0.1, 0.049, 0.0, 0.02, 0.2]}}, "dielectric_response": {"method": "Perturbation theory in r²SCAN+rVV10 by our DFT code, on a shifted 2×2×2 mesh, with the ions' part from the harmonic modes at Γ. One soft mode can dominate that part in a cell, so these are medians over every cell.", "known_error": "These weren't themselves checked against measurements. In 356 oxide cells both constants were a median 2% above those of a method in VASP, whose static constant erred by about 25% against measured oxides. That one was 1.6 to 1.8 times too high for five of nine films with much La or Zr, and only 0.4 to 0.6 of the four highest measured constants, those of Nb₂O₅, SrTa₂O₆, LaLuO₃ and a bismuth borate.", "electronic_dielectric_constant": 2.22, "static_dielectric_constant": 6.27, "mean_born_charges_e": {"Na": 1.04, "O": -1.58, "Si": 2.87}}, "run_times": ["r²SCAN+rVV10 relaxation, perturbation theory with a field and Allen–Feldman sums in our DFT code, 6 runs (99 to 102 atoms): 440 to 1,223 s each on 16 vCPUs (AMD EPYC)."]}